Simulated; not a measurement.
{"film": "amorphous In–Ga oxide (In:Ga = 1:1)", "defect": "none", "method": "Plane-wave PAW DFT in VASP 6.6.1, with the potentials In_d, Ga_d_GW, Zn, O and H, at 450 eV, in a periodic amorphous cell of about 72 metal atoms, made self-consistent at the one k-point (¼, ¼, ¼). Each run begins with a rough one in PBEsol, which in a charged cell gives a BRMIX warning, as it starts from neutral atoms. Every run is a single point at a structure that r²SCAN relaxed in our DFT code, in a cell that a learned potential had quenched. r²SCAN and LAK are meta-GGAs, and HSE06 is a screened hybrid. A quadrupole coupling, as NMR sees it, is C_Q = eQV_zz/h, where V_zz is the largest principal value in size of the electric field gradient at the nucleus, with the atoms at rest and no spin. η is that tensor's asymmetry, from 0 to 1, and near 1 the sign of C_Q means little. Q is 2.85783 for ²H, −25.58 for ¹⁷O, 772 for ¹¹⁵In, 107 for ⁷¹Ga and 122 for ⁶⁷Zn, in mb (Pyykkö, Mol. Phys. 116, 1328, 2018), the last good to 8%. The cores are frozen, so their polarisation is left out. Semicore r²SCAN frees the s and p shells under the metals' d shells, with their _sv_GW potentials at 520 eV. In, Ga and Zn count as bonded to O within 2.65, 2.35 and 2.5 Å, and to H within 2.45, 2.2 and 2.25, and H to O within 1.3.", "film's_making": "The film is modelled by 8 cubic, periodic and stoichiometric cells of 180 atoms, with no surface and no hydrogen of their own. A learned potential cooled each from a melt, at 10 K/ps from 1,900 to 700 K, at no pressure. r²SCAN relaxed the cells to zero pressure, though a cube keeps a shear stress of about 1 GPa, and aged them: it put a vacancy (neutral, and +2) or a proton at each O, or a hydride beside each metal atom, relaxed, undid that and relaxed again, and kept any form that was over 0.04 eV lower with no O–O or metal–metal bond. A wider search can still find lower ones. A sputtered or ALD film isn't made so, and its structure may differ.", "known_errors": "Against PySCF's r²SCAN with all electrons in 11 small molecules, the gradients at In, Ga and Zn were on average 10 to 12% too small with the usual potentials, and 2 to 4% with semicore ones, which free the next s and p shells. With either they were about 4% too small at O, and 3% too large at H. In four cells of amorphous InGaZnO₄, semicore potentials raised In's by 10%, Ga's by 9% and Zn's by 4%. No value here is corrected for that. In five defects' cells with the usual potentials, a cutoff of 600 eV or four k-points moved an element's in r²SCAN by under 1% on average. No larger cell was tried, and no second code has repeated a film.", "lab_check": "Against seven measured couplings of Zn, Ga and O in crystalline oxides and hydroxides, r²SCAN's median miss was 20%, which misses our bar of 15%, LAK's 20% and HSE06's 18%. r²SCAN's were 20 to 26% too small at three Ga, 43% at the one Zn, and up to 17% too large at three O. With semicore potentials, which we tried afterwards, its median miss was 18%. We found none at In or H, or in a film.", "series": "Quadrupole couplings: perfect cells of amorphous In–Ga oxide (In:Ga = 1:1)", "cell": {"name": "cell 5", "atoms": "In36 Ga36 O108", "side_Å": 13.21, "film's_density_g/cm³": 6.02}, "¹¹⁵In": {"columns": "the atom (and its neighbours), its shortest and longest bonds in Å, C_Q in MHz in r²SCAN, LAK, HSE06 and semicore r²SCAN, and η in r²SCAN", "rows": ["0 (5 O) 2.04 2.29 198 196 205 217 0.69", "1 (6 O) 2.06 2.42 -96 -95 -103 -100 0.83", "2 (5 O) 2.07 2.21 294 292 308 321 0.33", "3 (5 O) 2.09 2.21 84 83 88 102 0.74", "4 (6 O) 2.05 2.59 67 67 -70 86 0.99", "5 (5 O) 2.08 2.18 -183 -181 -196 -199 0.74", "6 (5 O) 2.12 2.26 -247 -242 -262 272 0.98", "7 (5 O) 2.03 2.29 208 205 218 211 0.40", "8 (5 O) 2.05 2.56 -200 -198 -210 -217 0.82", "9 (6 O) 2.10 2.45 -201 -200 -211 -228 0.97", "10 (6 O) 2.04 2.59 -306 -305 -322 -333 0.94", "11 (6 O) 2.09 2.28 -121 -119 -127 -126 0.61", "12 (6 O) 2.06 2.48 -148 -147 -156 -164 0.40", "13 (5 O) 2.06 2.35 139 137 148 147 0.15", "14 (6 O) 2.09 2.24 -165 -164 -173 -181 0.29", "15 (5 O) 2.04 2.27 -100 101 -108 -106 0.99", "16 (5 O) 2.12 2.22 202 200 211 234 0.51", "17 (5 O) 2.06 2.24 226 223 237 261 0.44", "18 (5 O) 2.04 2.42 -359 -357 -378 -378 0.63", "19 (6 O) 2.03 2.60 274 273 288 287 0.79", "20 (5 O) 2.10 2.30 152 150 160 182 0.68", "21 (6 O) 2.07 2.48 160 160 168 166 0.38", "22 (5 O) 2.05 2.17 96 95 101 -91 0.91", "23 (4 O) 2.05 2.13 226 222 238 255 0.85", "24 (5 O) 2.03 2.23 -125 -125 -132 -134 0.26", "25 (5 O) 2.02 2.54 -292 -291 -309 -301 0.88", "26 (6 O) 2.05 2.49 137 136 144 150 0.96", "27 (6 O) 2.10 2.55 267 265 280 298 0.23", "28 (6 O) 2.07 2.32 -280 -278 -295 -298 0.64", "29 (5 O) 2.07 2.22 184 181 191 207 0.23", "30 (5 O) 2.05 2.21 281 277 294 309 0.70", "31 (6 O) 2.09 2.33 177 176 185 200 0.38", "32 (5 O) 2.11 2.18 205 202 215 224 0.29", "33 (6 O) 2.10 2.38 184 181 194 194 0.40", "34 (6 O) 2.05 2.43 -284 -284 -299 -297 0.86", "35 (5 O) 2.06 2.19 -92 -90 -96 115 0.99"], "mean_size_of_C_Q_MHz": {"all": {"r²SCAN": 193, "LAK": 192, "HSE06": 203, "semicore r²SCAN": 211}, "the 20 with 5 O": {"r²SCAN": 193, "LAK": 191, "HSE06": 203, "semicore r²SCAN": 211}, "the 15 with 6 O": {"r²SCAN": 191, "LAK": 190, "HSE06": 201, "semicore r²SCAN": 207}}}, "⁷¹Ga": {"columns": "the atom (and its neighbours), its shortest and longest bonds in Å, C_Q in MHz in r²SCAN, LAK, HSE06 and semicore r²SCAN, and η in r²SCAN", "rows": ["36 (5 O) 1.86 2.12 -16.9 -17.0 -17.5 -18.5 0.45", "37 (5 O) 1.80 2.10 -11.4 -11.5 -11.8 -12.5 0.75", "38 (4 O) 1.85 1.89 22.7 22.8 23.5 24.5 0.66", "39 (6 O) 1.90 2.17 11.0 11.0 11.3 11.8 0.78", "40 (5 O) 1.86 2.05 -14.3 -14.4 -14.8 -15.2 0.57", "41 (6 O) 1.93 2.16 13.1 13.3 13.5 13.7 0.53", "42 (4 O) 1.79 1.89 -20.7 -20.7 -21.6 -22.7 0.56", "43 (4 O) 1.85 1.89 -9.8 -9.7 -10.3 -10.6 0.27", "44 (4 O) 1.86 1.89 -11.0 -11.0 -11.5 -12.4 0.88", "45 (5 O) 1.87 2.01 -11.4 -11.5 -11.9 -12.0 0.61", "46 (4 O) 1.83 1.87 -9.2 -9.1 -9.6 -9.7 0.91", "47 (4 O) 1.82 1.95 25.3 25.4 26.0 27.3 0.39", "48 (4 O) 1.79 1.89 -15.6 -15.5 -16.0 -16.9 0.77", "49 (4 O) 1.80 1.94 -27.8 -28.1 -28.8 -30.4 0.83", "50 (4 O) 1.82 1.88 34.0 34.1 35.0 36.7 0.43", "51 (4 O) 1.84 1.87 -18.9 -19.0 -19.8 -20.6 0.32", "52 (4 O) 1.81 1.90 -13.2 -13.4 -13.8 -14.6 0.97", "53 (4 O) 1.83 1.85 -7.1 -7.0 -7.3 -8.0 0.70", "54 (5 O) 1.82 2.17 -31.5 -31.9 -32.7 -33.7 0.67", "55 (4 O) 1.84 1.89 9.1 9.1 9.5 9.9 0.45", "56 (5 O) 1.87 2.02 -14.6 -14.7 -15.1 -15.6 0.32", "57 (4 O) 1.81 1.93 -26.7 -26.7 -27.7 -29.8 0.58", "58 (4 O) 1.81 1.89 21.3 21.3 22.0 22.9 0.34", "59 (4 O) 1.77 1.90 25.3 25.4 26.1 27.0 0.36", "60 (4 O) 1.83 1.91 15.1 15.1 15.6 16.9 0.08", "61 (4 O) 1.83 1.89 -11.9 -11.9 -12.4 13.0 0.97", "62 (4 O) 1.83 1.95 -26.0 -26.3 -27.2 -27.7 0.85", "63 (5 O) 1.85 2.25 -12.1 -12.2 -12.6 -12.9 0.55", "64 (5 O) 1.84 2.00 7.7 7.7 8.1 8.3 0.28", "65 (4 O) 1.85 1.87 -10.4 -10.4 -10.9 -11.5 0.97", "66 (5 O) 1.90 2.04 14.3 14.3 14.9 16.0 0.18", "67 (4 O) 1.81 1.88 13.6 13.7 14.2 15.2 0.97", "68 (5 O) 1.84 2.02 -8.9 -8.9 -9.2 -9.4 0.92", "69 (4 O) 1.86 1.89 -12.6 -12.6 -13.0 -14.1 1.00", "70 (5 O) 1.84 2.24 -16.8 -16.8 -17.3 -18.0 0.47", "71 (4 O) 1.80 1.88 12.8 12.8 13.4 14.0 0.48"], "mean_size_of_C_Q_MHz": {"all": {"r²SCAN": 16.2, "LAK": 16.3, "HSE06": 16.8, "semicore r²SCAN": 17.6}, "the 23 with 4 O": {"r²SCAN": 17.4, "LAK": 17.4, "HSE06": 18.1, "semicore r²SCAN": 19.0}, "the 11 with 5 O": {"r²SCAN": 14.5, "LAK": 14.6, "HSE06": 15.1, "semicore r²SCAN": 15.6}}}, "¹⁷O": {"columns": "the atom (and its neighbours), its shortest and longest bonds in Å, C_Q in MHz in r²SCAN, LAK, HSE06 and semicore r²SCAN, and η in r²SCAN", "rows": ["72 (In2Ga) 1.81 2.16 -4.25 -4.00 -4.44 -4.25 0.83", "73 (InGa3) 1.89 2.43 -2.59 -2.50 -2.68 -2.59 0.20", "74 (InGa2) 1.88 2.09 4.60 4.38 4.73 4.60 0.09", "75 (Ga3) 1.85 1.95 5.23 4.78 5.47 5.25 0.58", "76 (In3) 2.04 2.07 4.49 4.10 4.77 4.49 0.37", "77 (InGa2) 1.83 2.20 4.88 4.56 5.11 4.89 0.40", "78 (In2Ga) 1.80 2.18 4.50 4.22 4.70 4.51 0.75", "79 (In3) 2.10 2.12 4.68 4.38 4.87 4.68 0.79", "80 (In3) 2.04 2.11 4.01 3.65 4.31 4.01 0.12", "81 (InGa2) 1.86 2.05 4.10 3.84 4.28 4.10 0.55", "82 (In2Ga) 1.82 2.13 4.95 4.63 5.13 4.95 0.73", "83 (In2Ga) 1.83 2.16 3.65 3.40 3.83 3.64 0.92", "84 (Ga3) 1.84 2.01 5.14 4.74 5.38 5.15 0.65", "85 (In3) 2.04 2.14 6.52 6.09 6.77 6.50 0.07", "86 (In2Ga) 1.91 2.11 4.15 -3.93 4.30 4.15 0.95", "87 (In3Ga) 1.85 2.49 3.75 3.53 3.89 3.74 0.47", "88 (In2Ga2) 1.89 2.27 -3.17 -3.11 -3.21 -3.16 0.43", "89 (In3Ga) 1.89 2.30 2.30 2.27 2.35 2.27 0.25", "90 (In2Ga) 1.97 2.06 4.11 3.82 4.33 4.10 0.71", "91 (In2Ga) 1.77 2.15 5.57 5.16 5.83 5.57 0.32", "92 (InGa2) 1.81 2.14 4.95 4.60 5.19 4.97 0.37", "93 (InGa2) 1.85 2.08 3.96 3.78 4.09 3.98 0.70", "94 (InGa2) 1.88 2.16 5.30 5.03 5.49 5.31 0.11", "95 (InGa2) 1.85 2.12 5.75 5.36 6.00 5.76 0.74", "96 (In3) 2.13 2.16 2.57 2.39 2.71 2.58 0.66", "97 (InGa2) 1.79 2.18 5.09 4.72 5.32 5.10 0.38", "98 (In3) 2.05 2.08 5.68 5.26 5.95 5.67 0.52", "99 (Ga3) 1.87 1.93 6.33 5.98 6.50 6.35 0.45", "100 (In2Ga) 1.84 2.17 6.20 5.77 6.44 6.20 0.14", "101 (In2Ga) 1.95 2.18 1.88 1.73 2.00 1.88 0.32", "102 (In3) 2.06 2.12 5.51 5.18 5.76 5.49 0.29", "103 (InGa2) 1.85 2.14 -5.60 -5.43 -5.70 -5.62 0.85", "104 (In2Ga) 1.82 2.12 4.46 4.05 4.75 4.47 0.73", "105 (In3) 2.07 2.19 5.71 5.25 6.03 5.70 0.52", "106 (Ga3) 1.88 1.94 4.64 4.36 4.83 4.66 0.30", "107 (InGa2) 1.84 2.15 5.23 4.85 5.47 5.24 0.30", "108 (In3Ga) 1.89 2.59 -3.34 -3.19 -3.50 -3.35 0.62", "109 (In3Ga) 1.85 2.42 -2.18 -2.05 -2.28 -2.18 0.75", "110 (In4) 2.07 2.38 -2.14 -1.97 -2.30 -2.14 0.38", "111 (In3) 2.05 2.12 4.55 4.20 4.82 4.54 0.75", "112 (In3Ga) 2.00 2.19 2.20 2.17 2.20 2.20 0.17", "113 (In2Ga) 1.81 2.17 5.03 4.62 5.31 5.04 0.83", "114 (In3) 2.03 2.10 4.38 4.01 4.67 4.38 0.85", "115 (In2Ga2) 1.87 2.56 -2.98 -2.86 -3.13 -2.95 0.93", "116 (In3) 2.02 2.22 3.30 3.03 3.53 3.29 0.78", "117 (In3Ga) 1.88 2.28 -2.95 -2.92 3.00 -2.96 0.98", "118 (Ga3) 1.86 2.02 4.57 4.30 4.77 4.58 0.60", "119 (InGa2) 1.87 2.16 5.70 5.33 5.95 5.71 0.26", "120 (In2Ga) 1.84 2.29 4.96 4.66 5.16 4.95 0.14", "121 (InGa2) 1.82 2.16 3.54 3.26 3.72 3.55 0.79", "122 (In2Ga2) 1.98 2.54 2.62 2.45 2.76 2.60 0.67", "123 (In3) 2.03 2.12 5.59 5.18 5.84 5.59 0.34", "124 (In2Ga) 1.85 2.09 5.89 5.48 6.18 5.88 0.41", "125 (InGa2) 1.84 2.18 5.15 4.77 5.39 5.16 0.19", "126 (In2Ga) 1.79 2.12 5.61 5.19 5.87 5.60 0.34", "127 (InGa2) 1.88 2.26 3.09 2.98 3.20 3.10 0.31", "128 (In3) 2.07 2.29 3.80 3.52 4.02 3.80 0.31", "129 (In2Ga2) 1.85 2.50 3.59 3.39 3.73 3.60 0.77", "130 (InGa2) 1.90 2.13 3.89 3.68 4.09 3.90 0.35", "131 (In2Ga) 1.89 2.16 5.81 5.49 6.00 5.80 0.25", "132 (In2Ga2) 1.86 2.60 -3.54 -3.34 -3.71 -3.55 0.58", "133 (In2Ga) 1.83 2.24 5.40 4.91 5.73 5.40 0.58", "134 (In4) 2.12 2.26 2.69 2.54 2.79 2.66 0.93", "135 (In3Ga) 1.87 2.45 2.62 2.48 2.76 2.62 0.27", "136 (In5) 2.21 2.55 1.75 1.62 1.89 1.76 0.67", "137 (Ga3) 1.84 1.94 5.89 5.47 6.13 5.91 0.50", "138 (Ga3) 1.89 2.01 4.59 4.30 4.70 4.60 0.38", "139 (In2Ga) 1.86 2.27 5.07 4.64 5.34 5.08 0.87", "140 (In2Ga2) 1.94 2.24 3.40 3.27 3.47 3.39 0.51", "141 (InGa2) 1.88 2.26 5.14 4.82 5.34 5.17 0.37", "142 (In4) 2.10 2.59 4.54 4.26 4.74 4.53 0.49", "143 (InGa2) 1.85 2.19 5.39 4.98 5.65 5.40 0.29", "144 (In2Ga) 1.80 2.17 4.32 3.90 4.59 4.29 0.64", "145 (In3) 2.09 2.16 4.68 4.29 4.96 4.67 0.84", "146 (Ga4) 1.85 2.25 3.72 3.59 3.82 3.73 0.46", "147 (In2Ga2) 1.86 2.48 -3.21 -3.04 -3.33 -3.23 0.47", "148 (In3Ga) 1.87 2.35 -2.04 -2.02 -2.04 -2.03 0.74", "149 (In4) 2.12 2.21 1.52 1.49 1.56 1.51 0.74", "150 (InGa2) 1.82 2.15 5.15 4.72 5.41 5.16 0.61", "151 (In2Ga) 1.93 2.12 2.50 2.27 2.57 2.51 0.86", "152 (InGa2) 1.83 2.14 5.46 5.07 5.72 5.47 0.72", "153 (InGa3) 1.97 2.16 1.73 1.63 1.81 1.72 0.44", "154 (In2Ga) 1.91 2.13 5.97 5.63 6.19 5.96 0.16", "155 (In2Ga) 1.84 2.18 6.48 6.05 6.74 6.49 0.17", "156 (In2Ga) 1.84 2.06 5.10 4.71 5.40 5.10 0.24", "157 (InGa2) 1.88 2.23 5.05 4.74 5.26 5.07 0.42", "158 (InGa3) 1.95 2.33 2.73 2.58 2.86 2.72 0.50", "159 (In2Ga2) 1.88 2.38 3.03 2.90 3.14 3.04 0.91", "160 (InGa2) 1.81 2.18 4.56 4.16 4.80 4.58 0.45", "161 (In2Ga) 1.80 2.16 5.30 4.86 5.61 5.31 0.61", "162 (In2Ga) 1.86 2.18 5.44 5.00 5.72 5.43 0.13", "163 (In2Ga) 1.87 2.12 6.10 5.73 6.31 6.09 0.47", "164 (InGa2) 1.83 2.11 5.02 4.73 5.20 5.02 0.25", "165 (In2Ga) 1.86 2.19 -4.07 -3.75 -4.32 -4.07 0.93", "166 (In2Ga) 1.79 2.14 5.13 4.81 5.32 5.12 0.43", "167 (In2Ga) 1.85 2.17 5.95 5.44 6.26 5.94 0.34", "168 (Ga4) 1.89 2.17 3.05 2.87 3.19 3.05 0.41", "169 (In2Ga) 1.83 2.22 5.40 5.08 5.61 5.39 0.43", "170 (Ga3) 1.83 2.00 5.21 4.82 5.45 5.24 0.54", "171 (Ga3) 1.82 1.97 4.68 4.44 4.82 4.69 0.46", "172 (InGa2) 1.86 2.17 4.53 4.17 4.76 4.54 0.78", "173 (Ga3) 1.84 1.90 5.62 5.26 5.83 5.65 0.43", "174 (InGa2) 1.82 2.07 4.81 4.46 5.05 4.81 0.23", "175 (In2Ga) 1.84 2.13 5.45 4.97 5.73 5.46 0.14", "176 (InGa3) 1.85 2.42 3.49 3.32 3.64 3.50 0.36", "177 (InGa2) 1.85 2.29 5.64 5.34 5.78 5.66 0.29", "178 (Ga3) 1.86 1.91 6.09 5.70 6.30 6.11 0.18", "179 (In2Ga2) 1.95 2.28 1.91 1.84 1.93 1.91 0.56"], "mean_size_of_C_Q_MHz": {"all": {"r²SCAN": 4.38, "LAK": 4.09, "HSE06": 4.57, "semicore r²SCAN": 4.38}, "the 80 with 3 metals": {"r²SCAN": 4.92, "LAK": 4.58, "HSE06": 5.15, "semicore r²SCAN": 4.93}, "the 27 with 4 metals": {"r²SCAN": 2.85, "LAK": 2.72, "HSE06": 2.96, "semicore r²SCAN": 2.85}}}, "run_times": ["r²SCAN ground state, with core levels and field gradients, in VASP (180 atoms): 792 s on 16 vCPUs (Intel Xeon).", "LAK ground state, with core levels and field gradients, in VASP (180 atoms): 625 s on 16 vCPUs (AMD EPYC).", "HSE06 ground state, with core levels and field gradients, in VASP (180 atoms): 3,418 s on 16 vCPUs (AMD EPYC).", "semicore r²SCAN ground state, with core levels and field gradients, in VASP (180 atoms): 1,972 s on 16 vCPUs (AMD EPYC)."]}